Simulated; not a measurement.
{"formula": "NbAu2", "space_group": "P6/mmm", "property": "optical response and colour of a metal", "method": {"name": "r²SCAN", "program": "dft", "known_error": "In our tests on 21 metals, its reflectance near 633 nm missed the measured one by 4 percentage points in the median, but by 19 to 28 in copper, TiN and AuAl₂, and in an earlier test by 38 in VN."}, "notes": ["The spectrum is that of independent particles, without local fields or spin–orbit coupling. The free electrons' damping isn't calculated, but taken as 0.1 eV. The transitions between bands are smeared by 0.1 eV, and their lifetimes, which would smooth peaks and dips, are left out.", "A reflectance is a flat surface's at normal incidence, and the colour is that of its mirror reflection in daylight. They and ε are means over polarisations. The film is free-standing and has that mean ε, and the sunlight is AM1.5G. The sphere is far smaller than the wavelength, and a value for a range is a mean over photon energy.", "r²SCAN puts the filled d bands of Au too high, so any transitions from them begin too low, in a true metal by some tenths of an eV.", "The lowest plasmon is taken as the first energy at which ε₁ rises through zero with an ε₂ under 2, or under 5 if that zero is sharp. The strongest peak of energy loss can lie far higher. Over 8 eV ε₁ often grazes zero, so the plasmon can be many eV wide, and another zero could have counted. Its energy hasn't been tested against measurement."], "caution": "The crystal's structure or ground state is in some doubt; see the notes after the results.", "values": {"unscreened_plasma_energy_of_free_electrons_eV": 4.66, "least_unscreened_plasma_energy_over_polarisations_eV": 3.02, "polarisation_of_plasmon_and_onset": "along c", "lowest_plasmon_eV": 11.64, "interband_onset_eV": null, "reflectance_percent": {"450 nm": 56, "550 nm": 64, "633 nm": 66, "650 nm": 66}, "permittivity_at_633_nm": {"ε1": -8.2, "ε2": 42}, "interband_ε2": {"0.5 eV": 8.7, "0.75 eV": 13, "1 eV": 24, "1.25 eV": 33, "1.5 eV": 43, "2 eV": 38, "3 eV": 13, "5 eV": 13}, "plasmonic_quality_−ε1/ε2_at_633_nm": 0.2, "colour_CIELAB": {"L*": 84, "a*": -2, "b*": 6, "C*": 7}, "sunlight_absorbed_by_an_opaque_piece_percent": 39, "daylight_through_a_10_nm_film_percent": 14, "width_of_hyperbolic_range_eV": 0.2, "absorption_of_a_small_sphere_in_water_um2_per_um3": {"400 to 700 nm": 13, "700 to 1350 nm": 2.7}, "mean_interband_ε2_from_800_to_2500_nm": 25}, "structure": {"cell": {"a": 4.662, "c": 2.743}, "sites": [["Nb", "1a", 0, 0, 0], ["Au", "2d", "1/3", "2/3", 0.5]], "relaxed_in": "r²SCAN", "starting_structure": "a measured one from the Crystallography Open Database"}, "ground_state": {"method": "r²SCAN", "program": "dft", "energy_above_hull_meV_per_atom": 0, "magnetic_order": "none"}, "notes_on_the_results": {"notes": ["The free electrons' plasma energy is 4.66 eV (3.0 across c and 6.8 along c). The plasmon is given for light polarised along c, where the crystal conducts best. That polarisation's ε₁ first rises through zero at 0.94 eV, but with an ε₂ of 20 that is too damped to count as a plasmon. The lowest zero that is sharp, or has little loss, is the plasmon at 11.64 eV.", "Up to 8 eV, the mean ε₂ of the transitions between bands has local peaks of 47 at 1.7 eV, 17 at 3.8 eV and 8.6 at 6.8 eV. For light polarised along c, the ε₂ of the transitions between bands is already over 1 at 0.3 eV, the lowest energy that is looked at, so no onset is given. A clear window, in which it stays under 1 just above the plasmon, is looked for only where the plasmon lies under 5 eV.", "At 633 nm, by axis, ε is −2.6 + 31i across c and −19 + 63i along c. Depending on the polarisation, it reflects 62% across c and 75% along c, a contrast of 13 points.", "Between 0.5 and 5 eV, a small sphere of it in water absorbs with its most prominent peak at 3.30 eV, where its cross-section for each volume is 25 μm² per μm³ and ε is −8.1 + 12i for the polarisation that absorbs most. By 5 eV that cross-section has risen further, to 39. The sphere's plasmon needs ε₁ near −3.5 and a small ε₂.", "From 0.62 eV to 0.82 eV the crystal is hyperbolic: ε₁ is negative for one polarisation and positive for another, and in both larger in size than ε₂. The loss matters least at 0.78 eV, where ε is 28 + 19i across c and −27 + 18i along c. Its lower end is set by the positive ε₁, where ε is 16 + 16i across c. Its upper end is set by the negative ε₁, where ε is −17 + 18i along c.", "The remaining notes are on the crystal's structure and ground state.", "Learned potentials relaxed some other structures of this formula and put them higher, and DFT didn't calculate them, so one may still be lower."]}, "run_times": {"this_property": ["r²SCAN single point with independent-particle optics (3 atoms, 1,600 k-points, 22 empty bands): 9.2 min on 4 vCPUs (AMD EPYC)."]}}